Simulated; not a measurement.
{"formula": "Sc2ZrRu3", "space_group": "P4/mmm", "property": "Bader charges", "method": {"name": "r²SCAN, with Bader's analysis of the density", "program": "our DFT code", "known_error": "In our tests on over 100 crystals, our DFT code's and VASP's mean charges of an element differed by 0.01 e in the median, and by about 0.3 e at most, in perchlorates, where our DFT code's match a calculation with all the electrons."}, "notes": ["Sites are numbered by element in the order of the structure's list, and are given only where an element's atoms differ by 0.05 e or more.", "A Bader charge is not an oxidation state: in a salt it's usually smaller, and in an alloy it also counts how the atoms share the space.", "Our own script averages the atoms' charges, and gives any maximum of the density on a bond between two like atoms of a non-metal or metalloid to those atoms.", "Electrons between the atoms, as in an electride, count as an atom's unless the density has a maximum there."], "caution": "The crystal's structure or ground state is in some doubt; see the notes after the results.", "structure": {"cell": {"a": 3.218, "c": 9.635}, "sites": [["Sc", "2g", 0, 0, 0.3369], ["Zr", "1a", 0, 0, 0], ["Ru", "1d", 0.5, 0.5, 0.5], ["Ru", "2h", 0.5, 0.5, 0.1647]], "relaxed_in": "r²SCAN", "starting_structure": "a calculated one from the Alexandria database"}, "values": {"mean_charges_e": {"Sc": 1.5, "Zr": 1.51, "Ru": -1.5}, "charges_of_unlike_sites_e": {"Ru1": -1.55, "Ru2": -1.48}, "mean_basin_volumes_Å3": {"Sc": 10.1, "Zr": 12.8, "Ru": 22.3}}, "ground_state": {"method": "r²SCAN", "program": "our DFT code", "energy_above_hull_meV_per_atom": 6, "magnetic_order": "none"}, "notes_on_the_results": {"notes": ["The remaining notes are on the crystal's structure and ground state.", "Another structure of this formula, one built by analogy with a form of PaSc₂Ru₃, in space group P-3m1, lies 6 meV per atom below the crystal."]}, "run_times": {"this_property": ["Our DFT code, r²SCAN single point with Bader charges (6 atoms, 864 k-points): 14 s on 4 vCPUs (Intel Xeon)."]}}